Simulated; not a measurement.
{"formula": "BP2H5", "space_group": "P1", "property": "band gap", "method": {"name": "HSE06, without phonons or spin–orbit coupling, but for the values that name the coupling", "program": "dft", "known_error": "In our tests on crystals other than halides to which it gave 4 to 6 eV, HSE06 missed 14 measured band gaps by 0.4 eV on average, nearly always too narrow, and 28 edges of absorption by as much, either way."}, "notes": ["HSE06's band edges were sought on its k-mesh, at points where the ground state's bands lie at or near their edges, and where its own levels pointed to a narrower gap. So a place that symmetry doesn't fix is usually taken from those bands, and is only rough.", "Coordinates of k are in the reciprocal axes of the conventional cell."], "structure": {"cell": {"a": 4.375, "b": 4.948, "c": 5.091, "alpha": 111.56, "beta": 107, "gamma": 105.16}, "sites": [["B", "1a", 0, 0, 0], ["P", "1a", 0.1698, 0.7442, 0.7393], ["P", "1a", 0.6154, 0.053, 0.7226], ["H", "1a", -0.0858, 0.5373, 0.4282], ["H", "1a", 0.2471, 0.2569, 0.1746], ["H", "1a", 0.2712, 0.5286, 0.8243], ["H", "1a", 0.5475, 0.8229, 0.4206], ["H", "1a", 0.8987, 0.8735, 0.139]], "relaxed_in": "r²SCAN+rVV10", "starting_structure": "a calculated one from the Alexandria database"}, "values": {"band_gap_eV": 4.04, "gap_type": "indirect", "valence_top_at": "zone-boundary point k = (0.5, −0.5, 0)", "conduction_bottom_at": "near k = (0.1, 0.07, −0.12)", "least_direct_gap_eV": 4.24, "least_direct_gap_at": "near k = (0.24, 0.26, 0.22)", "band_gap_with_spin_orbit_eV": 4.04}, "ground_state": {"method": "r²SCAN+rVV10", "program": "dft", "energy_above_hull_meV_per_atom": 79, "band_gap_eV": 3.27, "magnetic_order": "none"}, "notes_on_the_results": {"notes": ["Spin–orbit coupling doesn't change the gap in r²SCAN on this structure, and so is taken not to change HSE06's."]}, "run_times": {"this_property": ["HSE06 single point with band energies (8 atoms, 80 k-points, bands at 8 k-points): 6 s on 16 vCPUs (Intel Xeon).", "r²SCAN single point (8 atoms, 120 k-points): 6 s on 4 vCPUs (Intel Xeon).", "r²SCAN single point (8 atoms, 504 k-points): 12 s on 16 vCPUs (Intel Xeon).", "r²SCAN single point with band energies (8 atoms, 120 k-points, bands at 326 k-points): 9 s on 16 vCPUs (Intel Xeon).", "r²SCAN single point with band energies, 2 runs (8 atoms, 120 k-points): 6 s (bands at 15 k-points) and 7 s (bands at 52 k-points) on 4 vCPUs (Intel Xeon).", "r²SCAN+SOC single point with band energies (8 atoms, 120 k-points, with a search for the band edges over many further k-points): 12 s on 16 vCPUs (Intel Xeon).", "Together these used 12 vCPU-minutes.", "Of these, the runs added for a study of the band edges with spin–orbit coupling (methods run: r²SCAN, r²SCAN+SOC) used 10 vCPU-minutes.", "A calculation may also rest on runs that weren't added for it."]}}